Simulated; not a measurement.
{"formula": "Dy2O3", "space_group": "Ia-3", "property": "point defect", "of": {"defect": "Sn on Dy's site", "site": ["Dy", "8a", 0, 0, 0]}, "method": {"name": "HSE06 supercell at one k-point, with the atoms relaxed from where r²SCAN left them after a search in PBEsol, and corrected for its size, with r²SCAN's changes of energy in a larger supercell of 160 atoms", "program": "VASP 6.6.1, with our DFT code for the band gap and the permittivities, and pydefect 0.10.1 for the correction", "known_error": "Twenty donors' levels were 0.13 eV from measured ones on average, but the eight deeper than 0.1 eV were 0.3 off and the worst 1.2; those tests had no larger supercell and no relaxation in the hybrid. This method failed a later check on impurities of many sorts, though it would have passed without the cases in Ge. It missed 11 of 52 measured levels, and we allowed at most a fifth. With each missed one put at a band edge, it was off by 17% of the gap on average, and a guess of mid-gap by 24%. That leaves out 54 more, which it hadn't settled or hadn't been run for. Of the 33 in hosts other than Ge it missed 2, and was off by 9%, against that guess's 24%."}, "notes": ["Only the nearest neighbours are listed, so longer bonds may be left out. An element's sites are numbered in the order in which the structure lists them.", "The remaining notes are on the crystal's structure and ground state.", "Dy is calculated as trivalent, with its 4f electrons held in the core, so their moment and levels are left out. Its PAW file is pslibrary's, regenerated with an added f projector that was set by agreement with VASP.", "The gap in r²SCAN is usually too narrow, but the 4f levels that are left out, above all Pr's and Tb's, can really lie inside a wide gap, and make the real one narrower still."], "caution": "Some of these results are doubtful; see the notes after them.", "values": {"host_band_gap_eV": 5.48, "stable_charges": [1, -1], "transition_levels": [{"charges": "+1/-1", "above_valence_band_eV": 3.92, "below_conduction_band_eV": 1.56}]}, "structure": {"cell": {"a": 10.598}, "sites": [["Dy", "8a", 0, 0, 0], ["Dy", "24d", 0.2825, 0, 0.25], ["O", "48e", 0.0986, 0.141, 0.6295]], "relaxed_in": "r²SCAN", "starting_structure": "a calculated one from the Materials Project"}, "ground_state": {"method": "r²SCAN", "program": "our DFT code", "energy_above_hull_meV_per_atom": 0, "magnetic_order_without_4f_moments": "none"}, "notes_on_the_results": {"notes": ["Charges from +1 to −1 were calculated, in a supercell of 80 atoms whose images lie 10.6 Å apart. There, at one mean-value k-point, away from Γ, VASP relaxed 24 defect structures with PBEsol, and then, with r²SCAN, the best at each charge that the defect held. A relaxation stops, often at its first step in the second functional, once it is predicted to gain under 4 meV more in the first or 8 meV in the second, and that gain is counted. One that runs out of steps may have up to 50 meV left. The size correction (after Kumagai and Oba) uses a static permittivity of 12.8. Each of two sites of Dy had its own search through the charges. The numbers here are for the site Dy1, on which the defect costs least in r²SCAN, to within 0.05 eV, at a charge of −1.", "VASP then relaxed the perfect cell and three of the defect's structures in HSE06, on the same lattice. The perfect cell's atoms moved by up to 0.01 Å, which gained 0.01 eV, and the defect's structures were given the same moves beforehand. The valence-band top is the perfect cell's highest level, moved by r²SCAN's step from its k-point to the true top, and the gap of 5.5 eV is HSE06's by our DFT code. The 4f electrons of Dy are held in the core, so any band edge, level or trapping that they would bring is left out.", "With r²SCAN, VASP also relaxed the states that are stable or nearly so in a larger supercell, of 160 atoms whose images lie 15.0 Å apart, and corrected them likewise. That changed their energies by 0.00 eV at +1, 0.00 eV at 0 and −0.01 eV at −1. HSE06 wasn't run in that cell, and its energies at those charges are given the same changes.", "As the Fermi level rises through the gap, the defect's charge goes from +1 to −1. (+1/−1) lies 3.92 eV above the valence-band top and 1.56 eV below the conduction-band bottom. It takes more than one electron at once (negative U), and there the charge 0 lies 0.46 eV higher.", "Counting from the valence-band top, the study from r²SCAN's energies, in the same gap, has (+1/−1) at 3.94 eV.", "At a charge of +1, it has 6 O at 2.12 Å, where Dy had 6 O at 2.28 Å. At a charge of −1, it has 6 O at 2.44 to 2.48 Å, where Dy had 6 O at 2.28 Å.", "The defect's own relaxation in HSE06 gained 0.01 eV at +1, 0.00 eV at 0 and 0.01 eV at −1.", "The following capture's numbers are only for information, and aren't settled, since one of its two states isn't counted as stable. At a charge of −1 the defect can capture a hole from the valence-band top, which frees 3.46 eV. The atoms then move, by 2.5 amu^½ Å in mass-weighted distance, and give 1.36 eV to phonons, so the emission peaks at 2.10 eV. Of that relaxation, 0.33 eV is the correction for the cell's size, mostly for the ions' polarisation beyond it. The motion and its forces are only those within the cell. By the forces that set off that motion, the phonons' mean energy is 49 meV, and so the Huang–Rhys factor is 28. That makes the band 0.61 eV wide at half its height in the cold, and 0.71 eV at 300 K. The two states' parabolas cross 0.81 eV up, which is the classical barrier to capture without light. Any error in HSE06's gap passes into these energies. This capture is at the level (0/−1), 3.46 eV above the valence-band top and 2.02 eV below the conduction-band bottom. That isn't among the levels above, since the state at a charge of 0 misses being stable by 0.46 eV where it comes nearest. In that state, with one unpaired electron and 42% of the atoms' spin on one Sn, it has 6 O at 2.28 Å, where Dy had 6 O at 2.28 Å.", "The levels on the other site are only for information, and are from r²SCAN's energies in the first supercell, counted from HSE06's valence-band top. On Dy2 it costs 0.15 eV more in mid-gap, and has (+1/−1) at 3.98 eV.", "HSE06 often makes so wide a gap too narrow, by a few tenths of an eV or, in the widest, by over 2 eV, so levels may lie further from one edge or both than is given, and one just inside the true gap may be missed.", "The functionals r²SCAN, HSE06 and DD-RSH-CAM agree that this defect can turn positive (a donor level) or negative (an acceptor level), and that it is stable at a charge of +1 and −1. A level counts here however deep it is, and needn't dope the crystal. The one level that can be compared is (+1/−1): r²SCAN, HSE06 and DD-RSH-CAM put it 72%, 72% and 72% of the way up their gaps, and differ by under 1% of the gap. These results aren't independent: each hybrid starts from r²SCAN's structures and spins and tries no other charge, and r²SCAN takes HSE06's band edges.", "The remaining notes are on the crystal's structure and ground state.", "Only estimates put some other structures of this formula higher, so one may still be lower. They rest partly on a stored DFT result in VASP's r²SCAN+rVV10, shifted by a fit to the scale of our DFT code's r²SCAN, and partly on a structure that a learned potential relaxed, and DFT didn't."]}, "run_times": {"this_property": ["Our DFT code, r²SCAN single point (40 atoms, 3×3×3 k-mesh): 10 s on 4 vCPUs (AMD EPYC).", "Our DFT code, HSE06 single point with band energies (40 atoms, 2×2×2 k-mesh, bands at 2 k-points): 2.6 min on 16 vCPUs (AMD EPYC).", "Our DFT code, r²SCAN single point with band energies (40 atoms, 32 k-points, bands at 4 k-points): 18 s on 4 vCPUs (AMD EPYC).", "Our DFT code, r²SCAN DFPT Γ-point phonons, permittivity and Born charges with their ground state (40 atoms, 3×3×3 k-mesh): 9.3 min on 16 vCPUs (AMD EPYC).", "pydefect, finite-size charge corrections, 27 runs: 1 to 3 s each on 4 vCPUs (AMD EPYC), summing to 67 s.", "Its runs, timed or not, include those on the perfect crystal, and the semilocal search for the defect's structures."]}}